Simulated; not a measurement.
{"formula": "BaNi(SeO3)2", "space_group": "C2/c", "property": "relaxed structure and formation energy", "method": {"name": "r²SCAN+U (U = 2.4 eV on Ni)", "program": "dft", "known_error": "On oxides and halides with a U in our tests, it missed measured formation enthalpies by 0.03 eV per atom and volumes by 1% on average. Its competing phases and elements may have used any of our builds. Put on one zero, their energies agreed within 0.13 meV per atom in nine of ten, but about one magnetic run in fifty ended in another state."}, "notes": ["A learned potential took the relaxation's first steps, and DFT finished it. No distortion of lower symmetry was looked for, except any that an order of spins or orbitals brings, so the crystal may be unstable against one.", "The hull is built from a list of measured and predicted phases of these elements, in the same method. Most of those were relaxed by a learned potential and then loosely by DFT, which in a few left the potential's cell as it was.", "The energies of the metals with a U, and of O₂, F₂ and Cl₂, each have a shift that is fitted to measured formation enthalpies.", "A label such as O1 counts that element's sites, in the structure's order.", "The formation energy is relative to bcc Ba, Ni's fitted energy, trigonal Se and O₂'s fitted energy.", "In our tests on oxides of divalent Mn or Ni, the gap in r²SCAN with a U was mostly too narrow, by up to 1.8 eV.", "r²SCAN+U can choose the wrong magnetic order, or give one to a crystal that really has none."], "caution": "Some of these results are doubtful; see the notes after them.", "values": {"formation_energy_eV_per_atom": -1.566, "energy_above_hull_meV_per_atom": 68, "band_gap_eV": 2.43, "gap_is_direct": false, "least_direct_gap_eV": 2.8, "density_g_per_cm3": 4.65, "volume_Å3_per_atom": 16.06, "magnetic_order": "ferromagnetic", "kind_of_order_is_decided_in_this_method": false, "net_moment_μB_per_formula_unit": 2.0, "dimensions_of_bonding": 3, "is_polar": false, "nearest_neighbours_Å": {"Se–O": 1.68, "Ni–O": 1.98, "Ba–O": 2.73}, "neighbours": {"Ba": "10 O at 2.73 to 3.34 Å", "Ni": "4 O (2 at 1.98 and 2 at 2.00 Å) and 2 Se at 2.84 Å [NiO₄Se₂ octahedron, angles 75 to 105°; 4 more Se at 3.28 to 3.31 Å]", "Se": "3 O (1 at 1.68 and 2 at 1.70 Å) and 1 Ni at 2.84 Å", "O1": "1 Se at 1.70 Å, 1 Ni at 1.98 Å (Se–O–Ni 129°) and 1 Ba at 2.74 Å", "O2": "1 Se at 1.70 Å, 1 Ni at 2.00 Å (Se–O–Ni 125°) and 1 Ba at 3.06 Å", "O3": "1 Se at 1.68 Å and 3 Ba (1 at 2.73, 1 at 2.82 and 1 at 3.34 Å)"}, "shortest_distances_of_other_pairs_Å": {"Ba–Se": 3.67, "Ba–Ni": 3.98}, "lowest_mixture_of_other_formulas": [{"formula": "BaSeO3", "space_group": "P2_1/m", "share_of_atoms": 0.5, "formation_energy_eV_per_atom": -2.154, "structure_is_from": "the Materials Project"}, {"formula": "NiSeO3", "space_group": "C2/c", "share_of_atoms": 0.5, "formation_energy_eV_per_atom": -1.089, "structure_is_from": "the Materials Project"}], "energy_above_that_mixture_meV_per_atom": 56}, "structure": {"cell": {"a": 7.824, "b": 5.202, "c": 15.921, "beta": 97.52}, "sites": [["Ba", "4e", 0, 0.0185, 0.25], ["Ni", "4a", 0, 0, 0], ["Se", "8f", 0.1619, 0.4965, 0.4104], ["O", "8f", 0.0676, 0.209, 0.906], ["O", "8f", 0.0062, 0.2949, 0.0811], ["O", "8f", 0.189, 0.4592, 0.3084]], "relaxed_in": "r²SCAN+U (U = 2.4 eV on Ni)", "before_relaxation": {"source": "a calculated one from the Open Quantum Materials Database", "space_group": "C2/c", "cell": {"a": 7.794, "b": 5.223, "c": 15.828, "beta": 92.12}, "sites": [["Ba", "4e", 0, 0.02, 0.25], ["Ni", "4a", 0, 0, 0], ["Se", "8f", 0.1351, 0.4938, 0.4082], ["O", "8f", 0.028, 0.2132, 0.9039], ["O", "8f", 0.0365, 0.2838, 0.0825], ["O", "8f", 0.1757, 0.4629, 0.304]]}}, "notes_on_the_results": {"notes": ["Another state ties with parallel spins, which are shown by convention.", "Through its 10 O, Ba shares edges with 6 Ba, 2 Ni and 4 Se, and corners with 2 Se. Through its 4 O, Ni shares edges with 2 Ba, and corners with 4 Se. Through its 3 O, Se shares edges with 2 Ba, and corners with 1 Ba and 2 Ni.", "The crystal lies 68 meV per atom above another structure of this formula, one built by analogy with a form of BaCoSe₂O₆, in space group Pnma. That structure has a formation energy of −1.634 eV per atom and 14.8 Å³ per atom, and is listed with 40 atoms in its primitive cell. On its own mesh of k-points, that structure's gap is 4.1 eV in r²SCAN+U (a full calculation may find another magnetic order, and a gap that differs by about 1 eV).", "The magnetic order is undecided, since the lowest states are too close to rank with confidence.", "Occupations of the d shells' natural orbitals, out of 1 for each spin, with U = 2.4 eV on Ni: Ni, majority 1.00 × 3, 0.99 × 2 and minority 1.00, 0.99 × 2, 0.18, 0.12.", "The electrons with a U may settle in several states, and this is the lowest that a search found in this cell.", "The band gap runs from the top of the valence bands at the zone-boundary point k = (1, 0, 0) in the majority spin to the bottom of the conduction bands at the zone-boundary point k = (1, 0, 0) in the other. The least direct gap within one spin lies at the zone-boundary point k = (1, 0, 0). Here k is in the reciprocal axes of the conventional cell."]}, "run_times": {"relaxation_and_ground_state": ["The learned potential PET-OMat, first guess at the structure, which DFT may not use (20 atoms): 9 s on 4 vCPUs (AMD EPYC).", "r²SCAN+U single point, 13 runs (20 atoms): from 10 s (24 k-points, light settings) to 54 s (24 k-points, spin-polarised) on 4 vCPUs (AMD EPYC), summing to 5.7 min.", "r²SCAN+U single point, 15 runs: from 11 s (20 atoms, 24 k-points, spin-polarised, light settings) to 95 s (80 atoms, 36 k-points, spin-polarised) on 16 vCPUs (AMD EPYC), summing to 6.8 min.", "r²SCAN+U search for the lowest filling of the orbitals, 2 runs (20 atoms, 9 k-points, spin-polarised, light settings): 21 s to 6.0 min each on 4 vCPUs (AMD EPYC).", "r²SCAN+U relaxation, 4 runs (20 atoms): from 11 s (32 k-points, 2 steps) to 24 s (24 k-points, spin-polarised, 9 steps) on 16 vCPUs (AMD EPYC), summing to 69 s.", "r²SCAN+U single point with band energies, 2 runs (20 atoms, 128 k-points, spin-polarised): 20 s (bands at 5 k-points) and 36 s (bands at 77 k-points) on 16 vCPUs (AMD EPYC).", "Together these used 3.2 vCPU-hours."]}}